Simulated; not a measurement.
{"formula": "FeS6F2", "space_group": "P-1", "property": "phonon spectrum", "method": {"name": "harmonic phonons by finite displacements in r²SCAN+rVV10", "program": "Our DFT code for the forces and phonopy 4.13 for the interpolation, with our own scripts for the force constants and sums", "known_error": "In our tests of r²SCAN, 11 of 136 crystals with a measured structure had an imaginary mode, and in 7 crystals whose lowest mode was at 20i to 73i cm⁻¹, VASP's lay within 9 cm⁻¹ of it."}, "notes": ["The force constants are from frozen waves at 8 distinct wavevectors, on a superlattice that is at least 7 Å across.", "The LO–TO splitting is from Born charges and ε∞ found by perturbation theory in our DFT code with PBEsol+U, on the crystal as relaxed in PBEsol+U, with a U of 3.5 eV on Fe, so the longitudinal modes and the highest frequency are less sure than the rest.", "The optical frequencies at Γ are without the shift of the longitudinal modes.", "The zone's boundary is listed only where a wave doubles the cell.", "The dispersion's lines are in the reciprocal axes of the conventional cell, and run from Γ up to the wave that doubles the primitive cell. A point with * is interpolated, which is least sure for the lowest branches, and can make a real mode imaginary. At ζ = 0 the longitudinal modes have their shift for that direction. On a superlattice under 10 Å across, a low mode with * can be off by half or more, as one was in our test of HfVGe.", "A negative frequency is an imaginary one.", "Wavevectors q are in the reciprocal axes of the conventional cell.", "The remaining notes are on the crystal's structure and ground state.", "Without a U, the gap in r²SCAN+rVV10 of a compound with moments on an open d shell can be several times too narrow.", "r²SCAN+rVV10 can choose the wrong magnetic order, or give one to a crystal that really has none."], "caution": "Some of these results are doubtful; see the notes after them.", "structure": {"cell": {"a": 3.668, "b": 6.701, "c": 6.993, "alpha": 77.53, "beta": 84.22, "gamma": 84.1}, "sites": [["Fe", "1a", 0, 0, 0], ["S", "2i", 0.0547, 0.757, 0.5738], ["S", "2i", 0.1414, 0.2638, 0.693], ["S", "2i", 0.1706, 0.4828, 0.2332], ["F", "2i", 0.4309, 0.8471, 0.9284]], "relaxed_in": "r²SCAN+rVV10", "starting_structure": "a calculated one from the Alexandria database"}, "values": {"has_imaginary_modes": true, "most_imaginary_frequency_cm-1": -91, "most_imaginary_at": "q = (1/2, 0, 0)", "highest_frequency_cm-1": 543, "optical_frequencies_at_gamma_cm-1": [-68, 75, 81, 112, 113, 117, 137, 159, 180, 199, 200, 202, 212, 225, 293, 294, 338, 396, 413, 423, 429, 477, 489, 512], "highest_longitudinal_frequency_at_gamma_cm-1": 543, "frequencies_at_zone_boundary_cm-1": {"q = (1/2, 0, 0)": [-91, 73, 80, 84, 117, 122, 131, 136, 145, 154, 156, 166, 167, 196, 201, 215, 266, 271, 309, 323, 398, 429, 434, 446, 481, 494, 521], "q = (1/2, 1/2, 0)": [-89, 70, 86, 96, 116, 117, 129, 132, 146, 152, 158, 165, 172, 190, 197, 219, 259, 268, 316, 319, 402, 422, 429, 448, 480, 488, 521], "q = (1/2, 1/2, 1/2)": [-89, 66, 82, 93, 109, 128, 131, 135, 140, 152, 158, 172, 182, 186, 198, 212, 260, 267, 316, 325, 401, 426, 434, 440, 483, 487, 521], "q = (1/2, 0, 1/2)": [-88, 63, 84, 102, 113, 116, 126, 141, 145, 150, 159, 168, 172, 195, 197, 215, 263, 268, 314, 318, 405, 428, 429, 441, 483, 488, 522], "q = (0, 0, 1/2)": [-65, 42, 51, 56, 66, 97, 101, 112, 122, 137, 139, 186, 198, 200, 202, 220, 225, 298, 298, 333, 401, 410, 424, 434, 480, 485, 515], "q = (0, 1/2, 1/2)": [-61, 31, 63, 67, 74, 84, 93, 107, 121, 146, 148, 176, 181, 199, 204, 215, 231, 288, 302, 339, 394, 423, 429, 429, 481, 485, 514], "q = (0, 1/2, 0)": [-47, 32, 46, 55, 61, 100, 105, 106, 115, 136, 148, 182, 193, 201, 203, 220, 224, 291, 299, 338, 397, 410, 424, 436, 476, 487, 522]}, "dispersion_cm-1": {"(ζ, 0, 0)": {"ζ = 0": [0, 0, 0, 45, 81, 81, 111, 115, 117, 137, 159, 180, 199, 201, 202, 212, 226, 293, 294, 338, 396, 413, 423, 429, 477, 489, 535], "ζ = 1/4*": [-74, 46, 51, 78, 99, 110, 114, 122, 127, 142, 159, 173, 185, 201, 206, 219, 245, 280, 305, 330, 397, 424, 428, 434, 479, 491, 528], "ζ = 1/2": [-91, 73, 80, 84, 117, 122, 131, 136, 145, 154, 156, 166, 167, 196, 201, 215, 266, 271, 309, 323, 398, 429, 434, 446, 481, 494, 521]}, "(0, ζ, 0)": {"ζ = 0": [-43, 0, 0, 0, 75, 81, 111, 114, 117, 141, 159, 192, 201, 202, 202, 212, 225, 293, 294, 338, 396, 413, 423, 431, 477, 489, 521], "ζ = 1/4*": [-44, 20, 31, 57, 63, 76, 106, 116, 121, 133, 155, 188, 197, 201, 202, 217, 225, 292, 297, 338, 396, 411, 423, 434, 477, 488, 521], "ζ = 1/2": [-47, 32, 46, 55, 61, 100, 105, 106, 115, 136, 148, 182, 193, 201, 203, 220, 224, 291, 299, 338, 397, 410, 424, 436, 476, 487, 522]}, "(0, 0, ζ)": {"ζ = 0": [-64, 0, 0, 0, 75, 81, 111, 113, 117, 140, 159, 196, 201, 202, 212, 216, 228, 293, 294, 338, 396, 413, 423, 429, 477, 489, 515], "ζ = 1/4*": [-65, 23, 32, 57, 66, 78, 111, 115, 123, 130, 153, 194, 199, 202, 205, 217, 226, 295, 296, 335, 398, 412, 424, 431, 478, 487, 515], "ζ = 1/2": [-65, 42, 51, 56, 66, 97, 101, 112, 122, 137, 139, 186, 198, 200, 202, 220, 225, 298, 298, 333, 401, 410, 424, 434, 480, 485, 515]}}, "density_of_states": {"bin_width_cm-1": 40, "percent_of_modes": [1, 9, 12, 15, 11, 10, 4, 5, 4, 2, 11, 3, 7, 2], "percent_imaginary": 3.7}, "mean_frequency_cm-1": null, "zero_point_energy_meV_per_atom": null, "vibrational_entropy_J_per_K_mol_atoms": null, "isochoric_heat_capacity_J_per_K_mol_atoms": null}, "ground_state": {"method": "r²SCAN+rVV10", "program": "our DFT code", "energy_above_hull_meV_per_atom": 212, "magnetic_order": "antiferromagnetic"}, "notes_on_the_results": {"notes": ["There are imaginary modes at 8 of the 8 wavevectors that were calculated. The lowest calculated mode is 91i cm⁻¹ at q = (1/2, 0, 0). It has 65% of its kinetic energy on Fe and 31% on F, and moves the atoms mostly along a. Fe moves furthest. So the crystal would distort at 0 K, unless zero-point motion prevents it. Heat can make such a structure stable, which harmonic phonons can't show.", "The sums over the modes don't count as values, since they need every mode to be real. With every imaginary mode, which is 3.7% of all, taken as a real one of the same size, the sums over the zone give a mean frequency of 238 cm⁻¹, a zero-point energy of 44.4 meV per atom, and at 298 K an entropy of 28.6 and a heat capacity of 21.8 J/(K·mol of atoms). The lowest gap in the spectrum runs from 339 to 394 cm⁻¹.", "The forces are those of its calculated antiferromagnetic order at 0 K."]}, "run_times": {"this_property": ["Our DFT code, r²SCAN+rVV10 single point, 136 runs (spin-polarised): from 15 s (18 atoms, 96 k-points) to 72 s (36 atoms, 48 k-points) on 16 vCPUs (AMD EPYC), summing to 93 min.", "Our DFT code, PBEsol+U single point, 4 runs (18 atoms, spin-polarised): from 10 s (3×3×3 k-mesh, light settings) to 16 s (36 k-points) on 4 vCPUs (AMD EPYC), summing to 50 s.", "Our DFT code, PBEsol+U search for the lowest filling of the orbitals, 2 runs (18 atoms, 8 k-points, spin-polarised, light settings): 6 to 10 s each on 4 vCPUs (AMD EPYC).", "Our DFT code, PBEsol+U relaxation, 2 runs (18 atoms, spin-polarised): 17 s (5×5×5 k-mesh, 2 steps) and 22 s (36 k-points, 11 steps) on 16 vCPUs (AMD EPYC).", "Our DFT code, PBEsol+U single point with band energies, 4 runs (18 atoms, 5×5×5 k-mesh, spin-polarised): from 14 s (bands at 15 k-points) to 22 s (bands at 126 k-points) on 16 vCPUs (AMD EPYC), summing to 74 s.", "Our DFT code, PBEsol+U DFPT permittivity and Born charges with their ground state (18 atoms, 80 k-points, further k-points of its own for the field's response, spin-polarised): 1.8 min on 16 vCPUs (AMD EPYC).", "phonopy, phonon spectrum and thermal properties from given force constants (9 atoms): 3 s on 4 vCPUs (AMD EPYC).", "phonopy, phonon density of states from given force constants (9 atoms): 2 s on 4 vCPUs (AMD EPYC).", "phonopy, phonon dispersion from given force constants (9 atoms): 1 s on 4 vCPUs (AMD EPYC).", "Together these used 26 vCPU-hours."]}}